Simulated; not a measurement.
{"formula": "CaCuO2", "space_group": "P2_1/m", "property": "band gap", "method": {"name": "HSE06, without phonons or spin–orbit coupling", "program": "dft", "known_error": "In our tests on nine magnetic oxides of copper, HSE06's gap was always wider than the measured one, by 1.4 eV on average."}, "notes": ["Whether the gap is direct is judged in the zone of the magnetic cell, which is twice as large as the crystal's primitive cell and folds its bands.", "Excitations within a partly filled d shell can absorb light far below this gap.", "The remaining notes are on the crystal's structure and ground state.", "r²SCAN can choose the wrong magnetic order, or give one to a crystal that really has none."], "caution": "The crystal's structure or ground state is in some doubt; see the notes after the results.", "values": {"band_gap_eV": 3.02, "gap_type": "indirect", "least_direct_gap_eV": 3.19, "sizes_of_the_largest_moments_within_atomic_spheres_μB": {"Cu": 0.67}}, "measured": ["Measured on CaCuO2 (P4/mmm): band gap 1.5 eV.", "Measured on CaCuO2 (P4/mmm): ordered moment 0.51 μB (for Cu)."], "structure": {"cell": {"a": 3.478, "b": 4.422, "c": 6.667, "beta": 104.43}, "sites": [["Ca", "2e", 0.2438, 0.25, 0.3585], ["Cu", "2e", 0.2817, 0.25, 0.8676], ["O", "2e", 0.6559, 0.25, 0.1203], ["O", "2e", 0.8694, 0.25, 0.6241]], "relaxed_in": "r²SCAN", "starting_structure": "a calculated one from the Open Quantum Materials Database"}, "ground_state": {"method": "r²SCAN", "program": "dft", "energy_above_hull_meV_per_atom": 99, "band_gap_eV": 1.07, "magnetic_order": "antiferromagnetic"}, "notes_on_the_results": {"notes": ["The remaining notes are on the crystal's structure and ground state.", "Another structure of this formula, one from the Materials Project in space group P4/mmm, lies 91 meV per atom below the crystal.", "In its magnetic order, a distortion strains the crystal by up to 0.2% and shifts atoms by up to 0.03 Å, which is averaged out in the structure that is given."]}, "run_times": {"this_property": ["HSE06 single point with band energies (16 atoms, 48 k-points, bands at 9 k-points, spin-polarised): 46 s on 16 vCPUs (AMD EPYC)."]}}